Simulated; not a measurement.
{"formula": "Ba2NbOS3", "space_group": "Immm", "property": "magnetic ground state among collinear orders", "method": {"name": "r²SCAN", "program": "dft", "known_error": "On metals with no moment on V to Ni or in an f shell in our tests, it told rightly whether a magnet has a net moment or is an antiferromagnet in 4 of 7, gave moments to 7 of 18 that have no magnetic order, and made weak magnets' moments several times too large. Its competing phases and elements may have used any of our builds. Put on one zero, their energies agreed within 0.13 meV per atom in nine of ten, but about one magnetic run in fifty ended in another state."}, "notes": ["The moments are spins alone, and a site's is that within a sphere whose radius is about 0.4 of its atom's shortest bond."], "caution": "Some of these results are doubtful; see the notes after them.", "values": {"magnetic_order": "antiferromagnetic", "kind_of_order_is_decided_in_this_method": true, "net_moment_μB_per_formula_unit": 0.0, "site_moments_μB": {"Nb": [0.29, -0.29]}, "list_of_orders": [{"order": "spins opposed in half of the Nb–Nb pairs at 4.05 Å, all at 4.91 Å and half at 8.75 Å", "energy_meV_per_magnetic_atom": -25}, {"order": "the ground state's order (spins opposed in none of the Nb–Nb pairs at 4.05 Å, all at 4.91 Å and half at 8.75 Å)", "energy_meV_per_magnetic_atom": -21}, {"order": "spins opposed in all of the Nb–Nb pairs at 4.05 Å, all at 4.91 Å and half at 8.75 Å", "energy_meV_per_magnetic_atom": -17.8}, {"order": "no moments", "energy_meV_per_magnetic_atom": 0}]}, "structure": {"cell": {"a": 4.045, "b": 4.954, "c": 16.284}, "sites": [["Ba", "4i", 0, 0, 0.3537], ["Nb", "2a", 0, 0, 0], ["O", "2b", 0, 0.5, 0.5], ["S", "2d", 0.5, 0, 0.5], ["S", "4i", 0, 0, 0.1588]], "relaxed_in": "r²SCAN", "starting_structure": "a calculated one from the Alexandria database"}, "ground_state": {"method": "r²SCAN", "program": "dft", "energy_above_hull_meV_per_atom": 56}, "notes_on_the_results": {"notes": ["By their coarse meshes of k-points, the list's energies can be several meV off.", "Spins are parallel out to 4.04 Å, and opposed in all of the Nb–Nb pairs at 4.95 Å and in all at 6.40 Å. The spins form alternating (011) layers, 4.7 Å apart. The pairs that O or S bridges at over 140° are Nb–O–Nb at 4.04 Å (180°), all parallel; and Nb–S–Nb at 4.95 Å (180°), all opposed. Only some starts reach its moments, and DFT often gives such a metal moments that the real one lacks, so this one's may not be real.", "This is the lowest state found from eight collinear starts. The list's distances and energies, per Nb, are from rougher runs with fewer k-points, on the structure relaxed from parallel spins. With the two compared states relaxed and with the full k-points, this state lies 37 meV per Nb below the state without moments. The order that is lowest in the list ends 1.9 meV per Nb above this one. The list leaves out further states, from +4.2 up."]}}